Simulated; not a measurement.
{"material": "amorphous Si₇₆Ga₂₄ oxide", "family": "optical oxide films and glasses", "design": {"base": "Si", "second": "Ga", "second_percent": 24, "third": null, "third_percent": 0, "fourth": null, "fourth_percent": 0}, "nominal_atomic_percent": {"Ga": 8.33, "O": 65.28, "Si": 26.39}, "method": "One cell of this glass, which learned potentials quenched from the melt and DFT then relaxed. One cell's values scatter about the glass's. Springs kept the hot anions from pairing. So fast a quench leaves more disorder than a real glass has, and the composition may really crystallise or unmix. VASP then calculated the cells in r²SCAN+rVV10 at one k-point, without spin. A cell counts as relaxed if no force is over 0.15 eV/Å. A learned potential proposes how the ions follow a strain or a field, and directions in which it slides are pinned. That can leave one cell's modulus a fifth too high. The moduli are Voigt's averages, an upper bound. Neighbours are counted within 1.32 times the cation's usual distance to its three nearest anions, and their means are over the cations. The mean bond length averages each kind of bond's median. The formation energy is from the elements' crystals and molecules, whose runs had their own cutoff and k-meshes, with no correction. The electrons' responses are plain r²SCAN's. The spectrum is of independent electrons on a finer mesh, with the empty bands raised by HSE06's shift. Tauc's line is fitted where α is 30,000 to 100,000 per cm, and no gap is given where it ends well below the cells' lowest transitions. The index is at 633 nm, from ε∞ in a finite field, with that spectrum's dispersion.", "check_against_measurements": {"summary": "Against measurements on dense films and bulk glasses of oxides and oxynitrides, this method's mean error, and its root-mean-square error in a change, were: density 1% low and 5% (45 cases); Young's modulus 18% low and 21% (29 cases); index 1% high and 3% (34 cases); dielectric constant κ 3% low and 37% (76 cases); Tauc gap 13% low and 23% (31 cases, and 1 with no value). Over amorphous materials of all sorts, they were 1% high and 2% for 50 bond lengths, and 1% high and 13% for 53 coordination numbers. No formation energy or thermal conductivity was compared.", "properties": {"density": {"bar": "met", "least_change_taken_as_resolved": "12%"}, "Young's modulus": {"bar": "missed, with an error in a change of 21% (23% among films), against a bar of 11% and 64% for predicting no change", "least_change_taken_as_resolved": "26%"}, "refractive index": {"bar": "missed, with an error in a change of 4.1% among films, against a bar of 3.5% and 19% for predicting no change", "least_change_taken_as_resolved": "7%"}, "dielectric constant κ": {"bar": "missed, with an error in a change of 37% (45% among films), against a bar of 15% and 90% for predicting no change", "least_change_taken_as_resolved": "57%"}, "Tauc gap": {"bar": "missed, with an error in a change of 23%, against a bar of 9% and 39% for predicting no change", "least_change_taken_as_resolved": "26%"}, "mean bond length": {"bar": "missed, with an error in a change of 2.7% among films, against a bar of 2% and 22% for predicting no change", "least_change_taken_as_resolved": "4%"}, "mean coordination number": {"bar": "missed, with an error in a change of 13% (15% among films), against a bar of 10% and 69% for predicting no change", "least_change_taken_as_resolved": "17%"}}}, "atoms_in_the_cell": {"Ga": 8, "O": 64, "Si": 26}, "density_g_per_cm3": 2.698, "youngs_modulus_gpa": 64.255, "mean_coordination": 3.971, "mean_bond_length_angstrom": 1.665, "formation_energy_ev_per_atom": -2.735, "bulk_modulus_gpa": 43.056, "shear_modulus_gpa": 25.676, "failures": [], "structure_from_the_learned_potential": {"cubic_cell_side_angstrom": 11.238, "positions_angstrom": {"Ga": [[10.824, 10.127, 8.715], [8.5, 6.864, 3.193], [3.817, 10.146, 10.295], [8.422, 7.938, 0.195], [8.598, 0.761, 7.155], [6.64, 9.83, 7.111], [0.708, 2.782, 1.081], [10.5, 6.85, 9.354]], "O": [[6.862, 0.35, 7.892], [2.682, 4.131, 6.584], [2.682, 0.13, 6.221], [6.951, 6.768, 4.082], [8.456, 6.394, 1.352], [8.596, 2.184, 2.046], [8.316, 4.473, 8.409], [4.99, 10.419, 0.393], [0.6, 10.067, 1.868], [2.972, 8.998, 2.296], [10.043, 8.636, 0.499], [2.073, 11.146, 3.703], [2.154, 4.66, 4.045], [1.167, 8.637, 4.026], [10.582, 6.122, 10.998], [11.124, 5.658, 8.157], [0.596, 1.847, 10.8], [6.616, 2.37, 4.477], [1.33, 0.07, 8.657], [1.624, 2.248, 5.062], [3.78, 6.696, 3.549], [2.579, 0.072, 10.992], [7.119, 8.93, 0.808], [3.918, 10.678, 8.495], [9.88, 0.263, 8.236], [8.985, 0.158, 3.719], [3.454, 8.374, 10.184], [10.088, 4.485, 1.874], [8.993, 3.677, 4.078], [7.238, 11.096, 10.498], [8.332, 7.165, 9.752], [7.234, 4.357, 5.976], [9.24, 5.895, 6.371], [11.139, 2.363, 2.635], [4.673, 7.373, 1.127], [5.982, 8.804, 5.79], [0.228, 7.097, 5.882], [5.686, 6.897, 9.979], [6.922, 6.475, 7.603], [5.337, 8.753, 3.277], [8.74, 2.193, 6.155], [4.425, 3.977, 8.606], [8.121, 10.514, 6.06], [6.704, 8.91, 8.625], [0.203, 4.445, 5.807], [10.202, 9.368, 5.07], [3.847, 4.691, 1.944], [2.923, 1.949, 8.075], [4.698, 4.184, 4.301], [5.398, 1.675, 9.689], [6.372, 4.02, 10.271], [7.02, 0.089, 1.868], [7.881, 9.04, 3.877], [4.868, 2.635, 6.431], [8.818, 4.17, 10.952], [7.967, 2.124, 9.404], [1.588, 4.261, 0.749], [10.191, 7.176, 3.566], [10.861, 8.408, 8.576], [0.048, 10.551, 10.577], [3.38, 5.812, 10.782], [4.033, 1.544, 4.272], [9.563, 11.164, 1.18], [3.889, 3.257, 11.078]], "Si": [[6.82, 0.959, 9.426], [10.653, 10.057, 0.796], [9.711, 3.146, 2.726], [1.23, 0.47, 10.311], [10.859, 5.762, 6.586], [7.901, 3.115, 5.167], [4.287, 7.166, 10.798], [4.996, 3.236, 9.928], [1.721, 9.735, 2.983], [5.058, 2.692, 4.821], [7.872, 3.712, 9.748], [11.053, 8.031, 4.641], [6.858, 7.355, 8.969], [1.637, 3.857, 5.36], [9.522, 5.305, 0.609], [3.143, 4.539, 0.507], [6.548, 10.413, 0.591], [8.833, 10.097, 4.661], [2.598, 0.957, 4.807], [7.911, 5.309, 7.082], [6.448, 8.316, 4.341], [3.706, 3.199, 7.405], [8.507, 0.58, 2.206], [4.162, 7.934, 2.539], [2.793, 0.353, 7.826], [3.622, 5.083, 3.479]]}}, "structure_relaxed_by_dft": {"cubic_cell_side_angstrom": 11.248, "positions_angstrom": {"Ga": [[10.84, 10.14, 8.715], [8.503, 6.866, 3.206], [3.829, 10.173, 10.311], [8.432, 7.929, 0.203], [8.614, 0.774, 7.159], [6.641, 9.85, 7.124], [0.687, 2.799, 1.075], [10.454, 6.85, 9.351]], "O": [[6.873, 0.354, 7.905], [2.677, 4.127, 6.593], [2.689, 0.138, 6.226], [6.949, 6.764, 4.101], [8.467, 6.381, 1.361], [8.612, 2.18, 2.056], [8.313, 4.484, 8.413], [5.002, 10.449, 0.402], [0.611, 10.082, 1.864], [2.981, 9.01, 2.296], [10.048, 8.641, 0.52], [2.068, 11.154, 3.708], [2.146, 4.667, 4.06], [1.166, 8.645, 4.021], [10.583, 6.132, 11.008], [11.12, 5.66, 8.166], [0.576, 1.842, 10.81], [6.614, 2.38, 4.472], [1.34, 0.064, 8.664], [1.617, 2.248, 5.065], [3.78, 6.703, 3.544], [2.583, 0.09, 11.005], [7.126, 8.933, 0.805], [3.937, 10.696, 8.5], [9.899, 0.279, 8.243], [9.007, 0.145, 3.722], [3.478, 8.395, 10.201], [10.121, 4.466, 1.86], [8.989, 3.697, 4.071], [7.255, 11.112, 10.514], [8.344, 7.156, 9.756], [7.229, 4.369, 5.977], [9.242, 5.904, 6.372], [11.157, 2.359, 2.652], [4.688, 7.379, 1.132], [5.994, 8.812, 5.804], [0.234, 7.089, 5.88], [5.704, 6.905, 9.993], [6.928, 6.492, 7.605], [5.347, 8.758, 3.285], [8.738, 2.208, 6.151], [4.441, 3.979, 8.612], [8.132, 10.526, 6.065], [6.73, 8.926, 8.643], [0.189, 4.438, 5.816], [10.21, 9.357, 5.081], [3.815, 4.683, 1.947], [2.93, 1.951, 8.09], [4.693, 4.195, 4.302], [5.409, 1.678, 9.699], [6.385, 4.022, 10.289], [7.042, 0.077, 1.878], [7.894, 9.031, 3.885], [4.867, 2.637, 6.433], [8.837, 4.167, 10.961], [7.979, 2.129, 9.408], [1.575, 4.271, 0.713], [10.203, 7.175, 3.564], [10.801, 8.416, 8.566], [0.057, 10.546, 10.584], [3.401, 5.82, 10.792], [4.027, 1.554, 4.272], [9.584, 11.177, 1.175], [3.892, 3.263, 11.084]], "Si": [[6.833, 0.963, 9.44], [10.67, 10.063, 0.796], [9.728, 3.144, 2.737], [1.227, 0.471, 10.319], [10.863, 5.761, 6.591], [7.898, 3.13, 5.162], [4.304, 7.177, 10.81], [5.007, 3.24, 9.941], [1.727, 9.743, 2.982], [5.055, 2.702, 4.819], [7.885, 3.717, 9.757], [11.07, 8.027, 4.64], [6.868, 7.366, 8.976], [1.627, 3.856, 5.371], [9.536, 5.303, 0.613], [3.137, 4.545, 0.496], [6.562, 10.421, 0.596], [8.846, 10.096, 4.668], [2.594, 0.959, 4.808], [7.91, 5.319, 7.084], [6.453, 8.315, 4.355], [3.709, 3.204, 7.415], [8.53, 0.573, 2.211], [4.171, 7.944, 2.54], [2.802, 0.355, 7.832], [3.611, 5.089, 3.481]]}}, "run_times": ["melt and quench on the learned potential PET-MAD-S 1.6 (with VASP's single points, to correct its pressure), 6 runs (98 atoms): 6,916 to 8,238 s each on 4 vCPUs (AMD EPYC).", "r²SCAN+rVV10 relaxation in VASP, 6 runs (98 atoms): 669 to 1,645 s each on 16 vCPUs (AMD EPYC, Intel Xeon).", "r²SCAN response to a field in VASP, 4 runs (98 atoms): 1,512 to 1,990 s each on 16 vCPUs (AMD EPYC, Intel Xeon).", "r²SCAN+rVV10 force constants in VASP, 4 runs (98 atoms): 1,116 to 1,281 s each on 16 vCPUs (AMD EPYC).", "r²SCAN+rVV10 elastic constants in VASP, 6 runs (98 atoms): 1,374 to 2,326 s each on 16 vCPUs (AMD EPYC, Intel Xeon).", "HSE06 levels in VASP, 4 runs (98 atoms): 197 to 284 s each on 16 vCPUs (AMD EPYC, Intel Xeon).", "r²SCAN optical spectrum in VASP, 4 runs (98 atoms): 383 to 960 s each on 16 vCPUs (AMD EPYC, Intel Xeon)."]}